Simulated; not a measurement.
{"formula": "CoP2O6", "space_group": "C2/c", "property": "lattice thermal conductivity", "of": {"temperature_K": 300}, "method": {"name": "the phonons' Boltzmann equation with three-phonon, four-phonon and isotope scattering but none by spins, and wave-like tunnelling between branches, on forces from r²SCAN+U", "program": "The DFT code, phono3py 4.13 and FourPhonon 1.3, with our own scripts for the force constants", "known_error": "In our test of r²SCAN near 300 K on 44 crystals that are bonded in three dimensions, it lay typically 13% above single crystals' measured values and 50% above polycrystals', and one in ten was off by a factor of 2. None of those was a metal or a magnet, or held hydrogen."}, "notes": ["The crystal is taken as perfectly ordered, and any mixing of its elements on one kind of site, as in a solid solution, would usually lower the conductivity, and greatly if their masses differ widely.", "The conductivity is a mean over directions, for the perfect lattice as it is at 0 K, whether or not that survives to this temperature.", "The forces are those of the antiferromagnetic state that was calculated, at 0 K. Heat that the spins carry is left out, and so is their scattering of phonons. That scattering would lower the lattice's part, above all where the spins are disordered. In our test at 300 K, MnF₂, MnO and MnTe, and NiO and Fe₂O₃ with a U, came out at 0.7 to 1.4 times their measured conductivities, but Cr₂O₃ at 3.4 times.", "The strongest bonds set the cubic forces' share, which says little of a loosely held atom.", "The carriers' medians are weighted by the heat that each mode carries, and that of the free path needn't be the product of the other two. These medians follow whichever modes still carry the heat, so more scattering can raise them.", "The carriers' speed along a direction is only its part that way, and the figures that name no direction are of the mean.", "Branches are counted from the lowest at each wavevector.", "The phonons' mesh has 450 wavevectors, and a listed mode's share of the heat is that of all its equivalent wavevectors together. The modes nearest Γ also stand for the longer waves that the mesh misses, so their shares, and those of the lowest frequencies, depend on the mesh. The four-phonon rates are sampled at random, so the lifetime and share of a mode that is scattered mostly that way can be far off.", "Tunnelling between branches is in the conductivity, and is left out of the shares of the heat and of the medians.", "An element's sites are numbered in the order in which the structure lists them.", "The heat capacity and the diffusivity too are the vibrations' alone.", "Wavevectors q are in the reciprocal axes of the conventional cell.", "The remaining notes are on the crystal's structure and ground state.", "A crystal with this formula and space group has been made, but this one began from another, predicted structure, and needn't have the same arrangement of atoms.", "In our tests on oxides, the gap in r²SCAN with a U missed measured ones by 0.5 eV on average, and was about as often too wide as too narrow.", "r²SCAN+U can choose the wrong magnetic order, or give one to a crystal that really has none."], "caution": "Some of these results are doubtful; see the notes after them.", "values": {"conductivity_W_per_m_K": 5.2, "conductivity_by_axis_W_per_m_K": {"a": 3.7, "b": 3.5, "c": 9.0}, "principal_conductivities_W_per_m_K": [3.1, 3.5, 9.0], "isotopically_pure_conductivity_W_per_m_K": 5.2, "conductivity_in_100_nm_grains_W_per_m_K": 4.2, "conductivity_by_axis_within_one_100_nm_grain_W_per_m_K": {"a": 2.7, "b": 2.6, "c": 7.7}, "frequency_below_which_heat_is_carried_in_100_nm_grains_cm-1": {"50%": 113, "90%": 407}, "percent_of_heat_by_the_lowest_three_branches_in_100_nm_grains": 48, "lattice_thermal_diffusivity_mm2_per_s": 2.3, "isochoric_heat_capacity_MJ_per_m3_K": 2.3, "heat_carriers": {"median_free_path_nm": 11, "median_speed_km_per_s": 3.2, "median_lifetime_ps": 3.9, "percent_of_heat_capacity_that_carries_half_the_heat": 2.6}, "heat_carriers_along_the_best_direction": {"median_speed_km_per_s": 2.8, "median_lifetime_ps": 2.1, "percent_of_heat_capacity_that_carries_half_the_heat": 3.5}, "heat_carriers_along_the_worst_direction": {"median_speed_km_per_s": 2.2, "median_lifetime_ps": 10, "percent_of_heat_capacity_that_carries_half_the_heat": 0.3}, "frequency_below_which_heat_is_carried_cm-1": {"50%": 86, "90%": 327}, "percent_of_heat_by_frequency_cm-1": {"0 to 100": 56, "100 to 200": 22, "200 to 300": 10, "300 to 400": 4, "400 to 500": 3, "500 to 600": 2, "over 600": 4}, "percent_of_heat_by_branch": {"1": 21, "2": 21, "3": 15, "4": 2, "5": 2, "6": 3, "7 to 54": 35}, "modes_that_carry_the_most_heat": [{"branch": 1, "at": "q = (1/5, 1/5, 0)", "equivalent_wavevectors": 4, "frequency_cm-1": 36, "speed_km_per_s": 3.5, "lifetime_ps": 38, "percent_of_heat": 2.7}, {"branch": 1, "at": "q = (0, 0, 1/9)", "equivalent_wavevectors": 2, "frequency_cm-1": 29, "speed_km_per_s": 3.9, "lifetime_ps": 46, "percent_of_heat": 2.5}, {"branch": 3, "at": "q = (1/5, 0, 0)", "equivalent_wavevectors": 2, "frequency_cm-1": 48, "speed_km_per_s": 6.3, "lifetime_ps": 19, "percent_of_heat": 2.5}, {"branch": 2, "at": "q = (0, 0, 1/9)", "equivalent_wavevectors": 2, "frequency_cm-1": 30, "speed_km_per_s": 3.8, "lifetime_ps": 46, "percent_of_heat": 2.4}, {"branch": 3, "at": "q = (0, 1/5, 0)", "equivalent_wavevectors": 2, "frequency_cm-1": 44, "speed_km_per_s": 5.5, "lifetime_ps": 17, "percent_of_heat": 1.8}, {"branch": 3, "at": "q = (0, 1/5, 1/9)", "equivalent_wavevectors": 4, "frequency_cm-1": 70, "speed_km_per_s": 5.7, "lifetime_ps": 9.2, "percent_of_heat": 1.8}, {"branch": 1, "at": "q = (1/5, 0, 0)", "equivalent_wavevectors": 2, "frequency_cm-1": 23, "speed_km_per_s": 3.2, "lifetime_ps": 47, "percent_of_heat": 1.5}, {"branch": 2, "at": "q = (1/5, 1/5, 0)", "equivalent_wavevectors": 4, "frequency_cm-1": 37, "speed_km_per_s": 3.3, "lifetime_ps": 22, "percent_of_heat": 1.4}], "heat_capacity_weighted_anharmonic_linewidth_percent_of_frequency": 1.9, "cubic_forces_at_classical_thermal_displacements_percent_of_harmonic": 13, "four_phonon_percent_of_heat_carrying_phonons_scattering": 15, "tunnelling_percent_of_conductivity": 7}, "structure": {"cell": {"a": 9.793, "b": 8.872, "c": 4.994, "beta": 108.43}, "sites": [["Co", "4e", 0, 0.1127, 0.25], ["P", "8f", 0.2118, 0.4106, 0.2398], ["O", "8f", 0.15, 0.2571, 0.1921], ["O", "8f", 0.127, 0.0713, 0.6597], ["O", "8f", 0.1467, 0.4946, 0.4565]], "relaxed_in": "r²SCAN+U (U = 2.3 eV on Co)", "starting_structure": "a calculated one from the Alexandria database"}, "ground_state": {"method": "r²SCAN+U", "program": "dft", "energy_above_hull_meV_per_atom": 0, "magnetic_order": "antiferromagnetic"}, "notes_on_the_results": {"notes": ["Those differ slightly, which adds to the error of any difference between the runs, and can by itself fail a check.", "The force constants were fitted to the forces in 40 randomly displaced supercells, without the long-range forces of Born charges, which couldn't be calculated.", "The direction of the lowest principal value lies along the normal to b and c.", "The conductivity would be 21% higher without four-phonon scattering, and 1% lower in the relaxation-time approximation.", "Our own correction for the longest sound waves, which phono3py's mesh samples poorly, gives 11% of the conductivity.", "The grains' walls are taken to scatter every phonon. The conductivity in grains includes 0.38 W/(m K) of tunnelling, which was calculated again with the walls' scattering added to the modes' widths. The values by axis within one grain include tunnelling.", "Tunnelling isn't calculated again for the mean values without four-phonon scattering and with one isotope of each element, but is held at 0.37 W/(m K).", "By the fitted force constants, the lowest optical mode at Γ is 96 cm⁻¹, with 79% of its kinetic energy on O (68% on O3) and 20% on P; and the lowest mode of the waves that double the cell, at the zone-boundary point q = (1, 0, 0), is 61 cm⁻¹, moving the atoms mostly along c, with 63% of its kinetic energy on O (51% on O3 and 10% on O2), 19% on P and 18% on Co. A mode can be low because its atoms are heavy, so these shares needn't show which atom is held most loosely.", "A separate calculation of its harmonic spectrum, by frozen waves, found no imaginary mode at its own wavevectors.", "The remaining notes are on the crystal's structure and ground state.", "The crystal's relaxation moved far from the starting structure."]}, "run_times": {"this_property": ["Drawing of randomly displaced supercells: 3 s on 4 vCPUs (AMD EPYC).", "r²SCAN+U single point, 40 runs (spin-polarised): from 87 s (144 atoms, 4 k-points) to 15 min (180 atoms, 4 k-points) on 16 vCPUs, summing to 3.2 h.", "r²SCAN+U single point (108 atoms, 3 k-points, spin-polarised): 27 min on 16 vCPUs (Intel Xeon).", "r²SCAN+U single point, 3 runs (spin-polarised): from 45 min (180 atoms, 2 k-points) to 79 min (180 atoms, 6 k-points) on 32 vCPUs (Intel Xeon), summing to 3.0 h.", "r²SCAN+U single point, with its SCF unconverged, 3 runs (spin-polarised): from 24 min (144 atoms, 4 k-points) to 2.0 h (180 atoms, 6 k-points) on 16 vCPUs (Intel Xeon), summing to 2.8 h.", "PBEsol+U single point, 4 runs (36 atoms, 24 k-points, spin-polarised): 25 to 98 s each on 4 vCPUs (Intel Xeon), summing to 3.9 min.", "PBEsol+U search for the lowest filling of the orbitals, 2 runs (36 atoms, 6 k-points, spin-polarised, light settings): 5.9 to 7.5 min each on 4 vCPUs (Intel Xeon).", "PBEsol+U relaxation, 4 runs (36 atoms, spin-polarised): from 25 s (24 k-points, 2 steps) to 63 s (96 k-points, 2 steps) on 16 vCPUs (Intel Xeon), summing to 3.1 min.", "PBEsol+U single point with band energies, 2 runs (36 atoms, 96 k-points, spin-polarised): 67 s (bands at 20 k-points) and 2.2 min (bands at 67 k-points) on 16 vCPUs (Intel Xeon).", "PBEsol+U DFPT permittivity and Born charges with their ground state (36 atoms, 24 k-points, spin-polarised): 15 min on 16 vCPUs (Intel Xeon).", "phono3py and FourPhonon, phonon Boltzmann transport with three-phonon scattering and randomly sampled four-phonon processes, after a fit of force constants to given forces (18 atoms, 450 three-phonon q-points): 6.0 min on 16 vCPUs (AMD EPYC).", "Together these used 209 vCPU-hours."]}}